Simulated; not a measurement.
{"series": "Two layers of H-MoTe₂, parallel", "what_changes": "the biaxial strain", "about": "These values are gathered from the members' own records, and the series may have further members that aren't given here. A pair of members is compared in the methods that have both. The methods disagree on it if two put it in opposite orders, each by more than any stated margin, and it's otherwise too close to tell if one is within that margin. Signs are counted likewise. A percentage is null where the mean size is within the margin. Agreement between methods doesn't show that they're right.", "quantities": [{"quantity": "the size of the change in the potential's step between the two hollow stackings, in mV", "methods_and_checks": ["Plane-wave PAW DFT in VASP, for free-standing layers with static nuclei, each in its method's own structure. Any values in HSE06 or the RPA are instead single points on the r²SCAN+rVV10 structures. Each layer's type of structure is assumed, and it may never have been made in that form. r²SCAN+rVV10's steps are 10% off measured ones in bilayers and 20% in thicker stacks, for BN and dichalcogenides. It puts MoS₂'s above those of WS₂, MoSe₂ and WSe₂, where the one study of all four puts it lowest. Barriers, binding energies and gaps weren't checked against measurements, and the one wall's width that was is 51% too large. "], "members": [{"member": "−4% strain", "r²SCAN+rVV10": 63.2, "LDA": 80.3, "HSE06-D3(BJ)": 64.2}, {"member": "−2% strain", "r²SCAN+rVV10": 83.7, "LDA": 110.3, "HSE06-D3(BJ)": 83.3}, {"member": "−1% strain", "r²SCAN+rVV10": 93.7, "LDA": 125.3, "HSE06-D3(BJ)": 92.9}, {"member": "0% strain", "r²SCAN+rVV10": 103.3, "LDA": 139.0, "HSE06-D3(BJ)": 102.2}, {"member": "+1% strain", "r²SCAN+rVV10": 114.4, "LDA": 152.6, "HSE06-D3(BJ)": 113.0}, {"member": "+2% strain", "r²SCAN+rVV10": 122.3, "LDA": 165.7, "HSE06-D3(BJ)": 121.2}, {"member": "+4% strain", "r²SCAN+rVV10": 140.8, "LDA": 188.5, "HSE06-D3(BJ)": 140.6}], "agreement": {"all methods": {"on_each_member's_sign": {"agree": 7, "disagree": 0}, "on_each_pair's_order": {"agree": 21, "disagree": 0}}, "LDA against r²SCAN+rVV10": {"on_each_member's_sign": {"agree": 7, "disagree": 0}, "on_each_pair's_order": {"agree": 21, "disagree": 0}, "mean_difference": 34.3, "mean_absolute_difference_as_percent_of_the_mean_size": 33.3, "mean_absolute_difference_in_changes_between_members_as_percent_of_their_mean_size": 39.9}, "HSE06-D3(BJ) against r²SCAN+rVV10": {"on_each_member's_sign": {"agree": 7, "disagree": 0}, "on_each_pair's_order": {"agree": 21, "disagree": 0}, "mean_difference": -0.571, "mean_absolute_difference_as_percent_of_the_mean_size": 0.8, "mean_absolute_difference_in_changes_between_members_as_percent_of_their_mean_size": 2.9}}}, {"quantity": "the barrier to sliding out of the lower hollow, in meV per cell"}, {"quantity": "the binding energy, in meV/Å²"}, {"quantity": "the spacing in the lower hollow, in Å", "methods_and_checks": ["Plane-wave PAW DFT in VASP, for free-standing layers with static nuclei, each in its method's own structure. Any values in HSE06 or the RPA are instead single points on the r²SCAN+rVV10 structures. Each layer's type of structure is assumed, and it may never have been made in that form. r²SCAN+rVV10's steps are 10% off measured ones in bilayers and 20% in thicker stacks, for BN and dichalcogenides. It puts MoS₂'s above those of WS₂, MoSe₂ and WSe₂, where the one study of all four puts it lowest. Barriers, binding energies and gaps weren't checked against measurements, and the one wall's width that was is 51% too large. "], "members": [{"member": "−4% strain", "r²SCAN+rVV10": 3.663, "LDA": 3.445}, {"member": "−2% strain", "r²SCAN+rVV10": 3.619, "LDA": 3.391}, {"member": "−1% strain", "r²SCAN+rVV10": 3.596, "LDA": 3.359}, {"member": "0% strain", "r²SCAN+rVV10": 3.572, "LDA": 3.329}, {"member": "+1% strain", "r²SCAN+rVV10": 3.541, "LDA": 3.298}, {"member": "+2% strain", "r²SCAN+rVV10": 3.521, "LDA": 3.265}, {"member": "+4% strain", "r²SCAN+rVV10": 3.463, "LDA": 3.202}], "agreement": {"margin": 0.005, "all methods": {"on_each_member's_sign": {"agree": 7, "disagree": 0}, "on_each_pair's_order": {"agree": 21, "disagree": 0}}, "LDA against r²SCAN+rVV10": {"on_each_member's_sign": {"agree": 7, "disagree": 0}, "on_each_pair's_order": {"agree": 21, "disagree": 0}, "mean_difference": -0.241, "mean_absolute_difference_as_percent_of_the_mean_size": 6.8, "mean_absolute_difference_in_changes_between_members_as_percent_of_their_mean_size": 22.4}}}, {"quantity": "the gap in the hollow that is lower in r²SCAN+rVV10, in eV", "methods_and_checks": ["Plane-wave PAW DFT in VASP, for free-standing layers with static nuclei, each in its method's own structure. Any values in HSE06 or the RPA are instead single points on the r²SCAN+rVV10 structures. Each layer's type of structure is assumed, and it may never have been made in that form. r²SCAN+rVV10's steps are 10% off measured ones in bilayers and 20% in thicker stacks, for BN and dichalcogenides. It puts MoS₂'s above those of WS₂, MoSe₂ and WSe₂, where the one study of all four puts it lowest. Barriers, binding energies and gaps weren't checked against measurements, and the one wall's width that was is 51% too large. "], "members": [{"member": "−4% strain", "r²SCAN+rVV10": 0.995, "LDA": 0.536, "HSE06": 1.286}, {"member": "−2% strain", "r²SCAN+rVV10": 1.099, "LDA": 0.842, "HSE06": 1.419}, {"member": "−1% strain", "r²SCAN+rVV10": 1.141, "LDA": 0.973, "HSE06": 1.462}, {"member": "0% strain", "r²SCAN+rVV10": 1.134, "LDA": 0.966, "HSE06": 1.467}, {"member": "+1% strain", "r²SCAN+rVV10": 0.961, "LDA": 0.878, "HSE06": 1.305}, {"member": "+2% strain", "r²SCAN+rVV10": 0.768, "LDA": 0.682, "HSE06": 1.095}, {"member": "+4% strain", "r²SCAN+rVV10": 0.401, "LDA": 0.27, "HSE06": 0.694}]}, {"quantity": "a lone shear wall's width in the continuum model, in nm", "methods_and_checks": ["Plane-wave PAW DFT in VASP, for free-standing layers with static nuclei, each in its method's own structure. Any values in HSE06 or the RPA are instead single points on the r²SCAN+rVV10 structures. Each layer's type of structure is assumed, and it may never have been made in that form. r²SCAN+rVV10's steps are 10% off measured ones in bilayers and 20% in thicker stacks, for BN and dichalcogenides. It puts MoS₂'s above those of WS₂, MoSe₂ and WSe₂, where the one study of all four puts it lowest. Barriers, binding energies and gaps weren't checked against measurements, and the one wall's width that was is 51% too large. "], "members": [{"member": "−4% strain", "r²SCAN+rVV10": 4.47, "LDA": 3.88}, {"member": "−2% strain", "r²SCAN+rVV10": 4.05, "LDA": 3.45}, {"member": "−1% strain", "r²SCAN+rVV10": 3.85, "LDA": 3.25}, {"member": "0% strain", "r²SCAN+rVV10": 3.66, "LDA": 3.06}, {"member": "+1% strain", "r²SCAN+rVV10": 3.49, "LDA": 2.89}, {"member": "+2% strain", "r²SCAN+rVV10": 3.32, "LDA": 2.73}, {"member": "+4% strain", "r²SCAN+rVV10": 3.04, "LDA": 2.45}]}]}